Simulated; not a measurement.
{"formula": "Ca2ScPt7Ge3", "space_group": "I-4m2", "property": "optical response and colour of a metal", "method": {"name": "r²SCAN", "program": "dft", "known_error": "In our tests on 21 metals, its reflectance near 633 nm missed the measured one by 4 percentage points in the median, but by 19 to 28 in copper, TiN and AuAl₂, and in an earlier test by 38 in VN."}, "notes": ["The spectrum is that of independent particles, without local fields or spin–orbit coupling. The free electrons' damping isn't calculated, but taken as 0.1 eV. The transitions between bands are smeared by 0.1 eV, and their lifetimes, which would smooth peaks and dips, are left out.", "A reflectance is a flat surface's at normal incidence, and the colour is that of its mirror reflection in daylight. They and ε are means over polarisations. The film is free-standing and has that mean ε, and the sunlight is AM1.5G. The sphere is far smaller than the wavelength, and a value for a range is a mean over photon energy.", "The lowest plasmon is taken as the first energy at which ε₁ rises through zero with an ε₂ under 2, or under 5 if that zero is sharp. The strongest peak of energy loss can lie far higher. Over 8 eV ε₁ often grazes zero, so the plasmon can be many eV wide, and another zero could have counted. Its energy hasn't been tested against measurement."], "values": {"unscreened_plasma_energy_of_free_electrons_eV": 2.96, "least_unscreened_plasma_energy_over_polarisations_eV": 1.43, "polarisation_of_plasmon_and_onset": "across c", "lowest_plasmon_eV": 13.71, "interband_onset_eV": null, "reflectance_percent": {"450 nm": 52, "550 nm": 58, "633 nm": 58, "650 nm": 58}, "permittivity_at_633_nm": {"ε1": -1.3, "ε2": 24}, "interband_ε2": {"0.5 eV": 53, "0.75 eV": 43, "1 eV": 35, "1.25 eV": 33, "1.5 eV": 32, "2 eV": 24, "3 eV": 13, "5 eV": 7.5}, "plasmonic_quality_−ε1/ε2_at_633_nm": 0.06, "colour_CIELAB": {"L*": 80, "a*": -1, "b*": 5, "C*": 5}, "sunlight_absorbed_by_an_opaque_piece_percent": 42, "daylight_through_a_10_nm_film_percent": 21, "width_of_hyperbolic_range_eV": 0.0, "absorption_of_a_small_sphere_in_water_um2_per_um3": {"400 to 700 nm": 16, "700 to 1350 nm": 4.1}, "mean_interband_ε2_from_800_to_2500_nm": 38}, "structure": {"cell": {"a": 4.062, "c": 28.748}, "sites": [["Ca", "4e", 0, 0, 0.1634], ["Sc", "2a", 0, 0, 0], ["Pt", "2b", 0, 0, 0.5], ["Pt", "4e", 0, 0, 0.2964], ["Pt", "4f", 0, 0.5, 0.0692], ["Pt", "4f", 0, 0.5, 0.5693], ["Ge", "2c", 0, 0.5, 0.25], ["Ge", "4e", 0, 0, 0.3811]], "relaxed_in": "r²SCAN", "starting_structure": "a guess, made by putting other elements into another crystal's structure, and relaxing or resizing it with learned potentials"}, "ground_state": {"method": "r²SCAN", "program": "dft", "energy_above_hull_meV_per_atom": 0, "magnetic_order": "none"}, "notes_on_the_results": {"notes": ["The free electrons' plasma energy is 2.96 eV (3.5 across c and 1.4 along c). The plasmon is given for light polarised across c, where the crystal conducts best. That polarisation's ε₁ first rises through zero at 0.81 eV, but with an ε₂ of 38 that is too damped to count as a plasmon. The lowest zero that is sharp, or has little loss, is the plasmon at 13.71 eV.", "Up to 8 eV, the mean ε₂ of the transitions between bands has a local peak of 53 at 0.5 eV. For light polarised across c, the ε₂ of the transitions between bands is already over 1 at 0.3 eV, the lowest energy that is looked at, so no onset is given. A clear window, in which it stays under 1 just above the plasmon, is looked for only where the plasmon lies under 5 eV.", "At 633 nm, by axis, ε is −3.8 + 25i across c and 3.6 + 23i along c. Depending on the polarisation, it reflects 60% across c and 54% along c, a contrast of 6 points.", "The absorption of a small sphere of it in water has no strong, clear peak between 0.5 and 5 eV, but rises to 66 μm² per μm³ by 5 eV. The sphere's plasmon needs ε₁ near −3.5 and a small ε₂.", "From 4.32 eV to 4.84 eV, ε₁ is negative for one polarisation and positive for another, and that is the widest of several such stretches. But to count as hyperbolic it has to be larger in size than ε₂ in both, and no such range is 0.05 eV wide. Within that stretch it comes nearest at 4.56 eV, where ε is −1.4 + 7.7i across c and 0.74 + 8.3i along c."]}, "run_times": {"this_property": ["r²SCAN single point with independent-particle optics (13 atoms, 256 k-points, 128-point k-mesh for the optics, 222 bands, k·p interpolation between the k-points): 2.6 min on 4 vCPUs (AMD EPYC)."]}}